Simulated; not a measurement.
{"step": "W(cyclo[CCHCHCHCHCH])(C6H6)* → W(C6H6)* + cyclo[CCHCHCHCHCH]*", "abbreviations": {"C6H6": "benzene, C6H6"}, "face": "W(110)", "about": "Part of a network of reactions for the thermal atomic layer deposition of W on itself. The slab was cut from the crystal at rev-vdW-DF2's lattice (a = 3.172 Å), and is 6.7 Å thick, with its lowest 50% of atoms held. In rev-vdW-DF2's tests of this slab with Cl, CO and an adatom, a finer k-mesh than the energies' moved an energy of adsorption by up to 0.04 eV (2.1%), a wider cell (where the site was the same) by 0.010 eV (0.5%), and more held layers by 0.02 eV (0.8%), where the percentages are of those energies' mean size.", "method": "Plane-wave PAW DFT in our DFT code. rev-vdW-DF2 made the structures and vibrations, from starts that learned potentials proposed, and r²SCAN+rVV10, optB88-vdW and RPBE are single points on those structures. optB88-vdW is close kin to rev-vdW-DF2, so their agreement shows little, and RPBE has no dispersion, so it binds large fragments too weakly. A star marks what is adsorbed. Each fragment is alone in its cell on a clean face, where a film that grows is crowded and rough. Energies are electronic, with no zero-point energy unless they say so. The slab is W100, with its lowest 50 atoms held, in a cell of 1.78 nm² by 25 Å, with a dipole correction. Its k-mesh is 2×2 shifted for structures and 3×3 shifted for energies, which are extrapolated from a Gaussian smearing of 0.2 eV. Each energy had a search for lower electronic states. rev-vdW-DF2's also tested for a magnet, and the other methods have spin only where it found one. Wavenumbers are with the slab held still, so by the reduced mass the stretch of a bond to one of its atoms is too low, by up to about half where that atom is much the lighter. Reactants and products are each at their lowest found, and apart, from runs that aren't among those timed here. Atoms count as bonded within 1.22 times the sum of their covalent radii plus 0.1 Å, and hollows of different stacking aren't told apart.", "search": "The learned potential PET-MAD began 32 scans, and refined the lowest, which it also tried at 24 other places. Another learned potential climbed from 32 copies of the lowest tops. DFT tried 4 of the lowest paths, and a lower one may exist. Moves between sites and conformers are taken to be faster than the step. One calculator jumped between all these structures, which is the likely cause of any warning on its trajectory's energy.", "known_errors": ["Against 15 barriers of small molecules on Ru, Rh, Ir and NiAl, derived from measurements (three are those of functionals that match molecular beams, one of them RPBE), the mean absolute error was 0.41 eV (46% of the mean size) in rev-vdW-DF2, 0.50 (55%) in r²SCAN+rVV10, 0.35 (39%) in optB88-vdW and 0.16 (18%) in RPBE. On average rev-vdW-DF2 put the 7 from the gas 0.56 eV (77%) too low, the 5 splittings on the surface 0.29 eV (31%) too low and the 3 recombinations 0.28 eV (22%) too high. In rev-vdW-DF2, 29 differences between them of over 0.2 eV (0.87 on average) were 58% off, and 86% had the right sign. So rev-vdW-DF2 missed our pass mark (0.2 eV and 25%, with differences under 50% off and 85% right in sign). RPBE met it. Trends between faces are barely tested. No measured case had a halogen, a precursor or a large ligand, or was on Mo or a silicide.", "In all 26 whole reactions that were checked against tabulated enthalpies (of metal halides, carbonyls and RuO₄), all four methods put the way from the gaseous precursor to the film too far uphill, by a mean 1.6 to 1.9 eV a molecule (47% to 57% of the mean size). Their spread doesn't show this error, and how it's shared among the steps is unknown.", "A random 162 steps were searched again on PET-MAD alone, about three times as hard and from another seed. In rev-vdW-DF2 its top was over 0.1 eV lower (about 14% of a typical barrier) in 24, and that much higher in 11. Only 10 of the lower ones were converged saddles that lead to the products, and those were at most 0.5 eV lower.", "As a test of the program alone, VASP made r²SCAN+rVV10 single points on the same structures for 1099 steps of smaller fragments without spin. Its barriers differed from our DFT code's by a mean 0.004 eV (0.6% of their mean size), and by at most 0.03."], "outcome": "The top is a saddle that was converged on DFT's forces, with a negative curvature along its mode. DFT relaxations from its two sides gave the structures before and after it. Those could stop at 0.05 eV/Å, so either may be a shelf and no true minimum.", "top_above_the_reactants_eV": {"rev-vdW-DF2": 0.99, "r²SCAN+rVV10": 1.16, "optB88-vdW": 0.84, "RPBE": 0.49, "range": "0.67 eV, 77% of their mean size (0.32 eV without RPBE)"}, "reaction_energy_eV": {"rev-vdW-DF2": 0.29, "r²SCAN+rVV10": 0.24, "optB88-vdW": 0.33, "RPBE": 0.33, "range": "0.09 eV, 30% of their mean size (0.09 eV without RPBE)", "signs": "agree"}, "rates": {"about": "By transition-state theory, at kT/h over the highest in free energy of the top and the two sides, with no tunnelling, diffusion or count of equivalent paths. Where two fragments meet, a constant is per site, and is to be multiplied by both coverages. The adsorbate's atoms vibrate harmonically on a rigid slab, with imaginary modes and those under 50 cm⁻¹ raised to that, which understates the entropy of what is loosely bound.", "°C": [200, 300, 400], "forward": {"rev-vdW-DF2_zero_point_change_to_the_top_eV": 0.06, "rev-vdW-DF2_prefactor_over_the_top_at_300_°C_per_s": "4.8e+13", "log10_rate_constant_per_s": {"rev-vdW-DF2": [2.4, 4.4, 5.8], "r²SCAN+rVV10": [0.7, 3.0, 4.6], "optB88-vdW": [4.1, 5.8, 7.0], "RPBE": [7.8, 8.9, 9.6], "range": [7.1, 5.9, 5.0], "range_without_RPBE": [3.4, 2.8, 2.4]}}, "backward": {"rev-vdW-DF2_zero_point_change_to_the_top_eV": 0.1, "rev-vdW-DF2_prefactor_over_the_top_at_300_°C_per_s": "2.0e+13", "log10_rate_constant_per_s": {"rev-vdW-DF2": [4.8, 6.3, 7.3], "r²SCAN+rVV10": [2.4, 4.4, 5.7], "optB88-vdW": [6.9, 8.0, 8.8], "RPBE": [10.6, 11.1, 11.4], "range": [8.2, 6.7, 5.7], "range_without_RPBE": [4.5, 3.6, 3.1]}}}, "in_rev-vdW-DF2": {"apart": {"W(cyclo[CCHCHCHCHCH])(C6H6)*": "W to 4 W; C to 1 W (×5); C to 2 W (×4); C to 3 W", "W(C6H6)*": "W to 4 W; C to 2 W (×2); C to 1 W (×3); C to 3 W", "cyclo[CCHCHCHCHCH]*": "C to 3 W; C to 1 W (×5)"}, "along_the_path": {"before": {"eV_against_the_top_on_the_structures_mesh": -0.95, "parting_W1–C14_Å": 2.16, "bonded": "W to 4 W; C to 1 W (×3); C to 2 W (×2); C to 3 W"}, "top": {"eV_against_the_top_on_the_structures_mesh": 0.0, "parting_W1–C14_Å": 3.14, "bonded": "W to 4 W; C to 3 W; C to 1 W (×5)"}, "after": {"eV_against_the_top_on_the_structures_mesh": -0.24, "parting_W1–C14_Å": 3.75, "bonded": "W to 4 W; C to 3 W; C to 1 W (×5)"}}, "at_the_top": {"bonds_to_the_slab_Å": {"W1–W(s)": [2.65, 2.65, 2.67, 3.17], "C14–W(s)": [2.14, 2.59, 2.59], "C15–W(s)": [2.24], "C17–W(s)": [2.57], "C19–W(s)": [2.26], "C21–W(s)": [2.57], "C23–W(s)": [2.24]}, "own_bonds_Å": {"W1–C2": 2.35, "W1–C4": 2.35, "C2–C4": 1.42, "W1–C6": 2.33, "C4–C6": 1.43, "W1–C8": 2.35, "C6–C8": 1.43, "W1–C10": 2.34, "C8–C10": 1.42, "W1–C12": 2.29, "C2–C12": 1.43, "C10–C12": 1.43, "C14–C15": 1.48, "C15–C17": 1.43, "C17–C19": 1.45, "C19–C21": 1.45, "C14–C23": 1.48, "C21–C23": 1.43}, "bader_charge_e": -1.05, "bader_charges_e": {"W1": 0.55, "C2": -0.11, "C4": -0.11, "C6": -0.15, "C8": -0.11, "C10": -0.11, "C12": -0.2, "C14": -0.48, "C15": -0.21, "C17": -0.14, "C19": -0.21, "C21": -0.14, "C23": -0.21}, "work_function_eV": {"clean": 5.04, "with_it": 4.07}, "d_band_centre_of_the_bonded_atoms_when_clean_eV": 0.01, "largest_move_of_a_slab_atom_Å": 0.17, "wavenumbers_cm-1": "48i 59 62 76 98 110 128 140 174 229 249 259 302 306 336 369 386 447 501 555 556 573 583 585 613 659 682 703 753 807 814 836 841 869 872 886 904 920 944 948 950 973 981 994 1077 1082 1088 1119 1122 1139 1259 1290 1291 1328 1351 1362 1393 1399 1401 1437 1455 2879 3028 3031 3050 3051 3055 3095 3098 3103 3107 3116", "structure_Å": "W1 0.00 0.00 2.06; C2 -1.96 -0.14 3.34; H3 -2.89 -0.63 3.07; C4 -0.95 -0.85 4.03; H5 -1.09 -1.91 4.26; C6 0.28 -0.21 4.37; H7 1.08 -0.78 4.84; C8 0.48 1.16 4.04; H9 1.43 1.64 4.27; C10 -0.52 1.89 3.35; H11 -0.37 2.93 3.08; C12 -1.73 1.22 2.95; H13 -2.54 1.80 2.48; C14 2.55 -1.80 1.78; C15 3.81 -1.17 2.22; H16 3.81 -0.15 2.62; C17 4.97 -1.99 2.37; H18 5.90 -1.55 2.74; C19 4.87 -3.44 2.37; H20 5.67 -4.00 2.86; C21 3.54 -4.02 2.37; H22 3.43 -5.04 2.74; C23 2.38 -3.20 2.22; H24 1.42 -3.54 2.62; W(s) 1.48 -1.04 0.10; W(s) 0.71 1.56 0.03; W(s) -1.23 -1.18 0.03; W(s) -2.03 1.44 0.11; W(s) 2.48 -3.71 0.04; W(s) 4.33 -1.10 0.04; W(s) 5.25 -3.71 0.17"}}, "notes": ["Whatever has over nine atoms other than H is in a wider cell than the rest. Each energy is taken against its own cell's clean slab."], "doubts": ["Some of these results are doubtful; see the notes after them."], "notes_on_the_results": {"doubts": ["W(cyclo[CCHCHCHCHCH])(C6H6)* has a ring that lies on the slab, and holds its W by only one carbon, so it's well on the way to splitting.", "W(C6H6)* has a ring that lies on the slab, and holds its W by only one carbon, so it's well on the way to splitting."]}, "run_times": ["a search for a fragment's poses with the learned potential PET-MAD (124 atoms): 1,158 s on 16 vCPUs (Intel Xeon).", "a search for a step's saddles with the learned potential PET-MAD (124 atoms): 1,254 s on 16 vCPUs (Intel Xeon).", "rev-vdW-DF2 search for a saddle and its ends in our DFT code, with the learned potential PET-MAD choosing the steps, 2 runs (124 atoms): 2,103 to 11,058 s each on 16 vCPUs (Intel Xeon).", "rev-vdW-DF2 relaxation of a slab in our DFT code (100 atoms): 89 s on 16 vCPUs (AMD EPYC).", "rev-vdW-DF2 single point on a slab in our DFT code, with a search for lower electronic states, 3 runs (100 to 124 atoms): 66 to 1,211 s each on 16 vCPUs (AMD EPYC, Intel Xeon).", "r²SCAN+rVV10 single point on a slab in our DFT code, with a search for lower electronic states, 2 runs (100 to 124 atoms): 385 to 583 s each on 16 vCPUs (AMD EPYC).", "optB88-vdW single point on a slab in our DFT code, with a search for lower electronic states, 2 runs (100 to 124 atoms): 130 to 142 s each on 16 vCPUs (AMD EPYC).", "RPBE single point on a slab in our DFT code, with a search for lower electronic states, 2 runs (100 to 124 atoms): 91 to 159 s each on 16 vCPUs (AMD EPYC, Intel Xeon).", "searches for saddles and their ends with a learned potential, and not DFT (124 atoms): 17 s on one shared H100.", "rev-vdW-DF2 force constants of an adsorbate by finite differences in our DFT code, 4 runs (124 atoms): 1,543 to 3,628 s each on 16 vCPUs (AMD EPYC, Intel Xeon)."]}